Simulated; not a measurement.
{"formula": "BaSr3O4", "space_group": "Cmmm", "property": "relaxed structure and formation energy", "method": {"name": "r²SCAN", "program": "dft", "known_error": "On oxides and halides in our tests, it missed measured formation enthalpies by 0.07 eV per atom and volumes by 1% on average. Its competing phases and elements may have used one too. Put on one zero, their energies agreed within 0.13 meV per atom in nine of ten, but about one magnetic run in fifty ended in another state."}, "notes": ["A learned potential took the relaxation's first steps, and DFT finished it. No distortion of lower symmetry was looked for, except any that an order of spins or orbitals brings, so the crystal may be unstable against one.", "The hull is built from a list of measured and predicted phases of these elements, in the same method. Most of those were relaxed by a learned potential and then loosely by DFT, which in a few left the potential's cell as it was.", "A label such as Sr1 counts that element's sites, in the structure's order.", "The formation energy is relative to bcc Ba, fcc Sr (ferromagnetic in r²SCAN, unlike the real metal; the moments lower that metal by about 8 meV per Sr atom) and O₂ molecules.", "The gap in r²SCAN is typically 20 to 30% too narrow, by our tests."], "caution": "Some of these results are doubtful; see the notes after them.", "values": {"formation_energy_eV_per_atom": -2.896, "energy_above_hull_meV_per_atom": 26, "cohesive_energy_eV_per_atom": 5.24, "band_gap_eV": 3.17, "gap_is_direct": true, "least_direct_gap_eV": 3.17, "density_g_per_cm3": 5.29, "volume_Å3_per_atom": 18.2, "magnetic_order": "none", "dimensions_of_bonding": 3, "is_polar": false, "nearest_neighbours_Å": {"Sr–O": 2.57, "Ba–O": 2.68}, "neighbours": {"Ba": "6 O (2 at 2.68 and 4 at 2.69 Å) [BaO₆ octahedron]", "Sr1": "6 O (4 at 2.57 and 2 at 2.58 Å) [SrO₆ octahedron]", "Sr2": "6 O at 2.63 Å [SrO₆ octahedron]", "O1": "4 Sr (2 at 2.57 and 2 at 2.63 Å) and 2 Ba at 2.69 Å", "O2": "5 Sr (1 at 2.58 and 4 at 2.63 Å) and 1 Ba at 2.68 Å"}, "shortest_distances_of_other_pairs_Å": {"Ba–Ba": 3.72, "Sr–Sr": 3.72, "Ba–Sr": 3.72}, "lowest_mixture_of_other_formulas": [{"formula": "SrO", "space_group": "Fm-3m", "share_of_atoms": 0.75, "formation_energy_eV_per_atom": -2.976, "structure_is_from": "the Materials Project"}, {"formula": "BaO", "space_group": "Fm-3m", "share_of_atoms": 0.25, "formation_energy_eV_per_atom": -2.759, "structure_is_from": "the Materials Project"}], "energy_above_that_mixture_meV_per_atom": 26}, "structure": {"cell": {"a": 7.45, "b": 10.521, "c": 3.715}, "sites": [["Ba", "2a", 0, 0, 0], ["Sr", "2b", 0.5, 0, 0], ["Sr", "4f", 0.25, 0.25, 0.5], ["O", "4h", 0.261, 0, 0.5], ["O", "4i", 0, 0.255, 0]], "relaxed_in": "r²SCAN", "before_relaxation": {"source": "a calculated one from the Alexandria database", "space_group": "Cmmm", "cell": {"a": 7.519, "b": 10.63, "c": 3.755}, "sites": [["Ba", "2a", 0, 0, 0], ["Sr", "2b", 0.5, 0, 0], ["Sr", "4f", 0.25, 0.25, 0.5], ["O", "4h", 0.2613, 0, 0.5], ["O", "4i", 0, 0.2553, 0]]}}, "notes_on_the_results": {"notes": ["Through its 6 O, Ba shares edges with 2 Ba and 10 Sr, and corners with 6 Sr. Through its 6 O, Sr1 shares edges with 2 Ba and 10 Sr, and corners with 6 Ba. Through its 6 O, Sr2 shares edges with 4 Ba and 8 Sr, and corners with 6 Sr (Sr–O–Sr 176 to 178°).", "Learned potentials relaxed some other structures of this formula and put them higher, and DFT didn't calculate them, so one may still be lower. The nearest is in space group Pm-3m, and is estimated to lie about 15 meV per atom higher.", "The relaxed crystal is itself among the listed phases, one from Alexandria.", "No moments survive from a start with parallel spins.", "The band gap is direct, at the zone-boundary point k = (0, 1, 0.5). Here k is in the reciprocal axes of the conventional cell."]}, "run_times": {"relaxation_and_ground_state": ["The learned potential PET-MAD, first guess at the structure, which DFT may not use (8 atoms): 12 s on 4 vCPUs (AMD EPYC).", "r²SCAN single point, 2 runs (8 atoms): 7 s (54 k-points, spin-polarised) and 9 s (250 k-points) on 4 vCPUs (AMD EPYC).", "r²SCAN relaxation (8 atoms, 54 k-points, 4 steps): 8 s on 4 vCPUs (AMD EPYC).", "r²SCAN single point with band energies, 3 runs (8 atoms, 54 k-points): from 5 s (bands at 20 k-points) to 11 s (bands at 88 k-points) on 4 vCPUs (AMD EPYC), summing to 21 s.", "Together these used 3.8 vCPU-minutes."]}}